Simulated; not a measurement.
{"formula": "YSc6Zr", "space_group": "P-6m2", "property": "surface energy and work function", "of": {"face": "(0 0 0 1)", "terminations": ["YSc3, with Sc3Zr at 2.66 Å beneath it as cut", "Sc3Zr, with YSc3 at 2.66 Å beneath it as cut"]}, "method": {"name": "r²SCAN on a slab", "program": "dft", "known_error": "In our r²SCAN tests on four faces of Fe and Ni, work functions were 0.25 to 1.0 eV too low, and Fe's mean surface energy matched measurement; other magnets' are untested."}, "notes": ["The slab was started in the crystal's magnetic order, and no other was tried at the face.", "The surface stress is rough: in our test on one face of a metal, it went from 0.8 to 1.9 N/m with the mesh and the thickness.", "The moments are sizes, for each element's outermost atoms, however deep those lie. Each is within a sphere whose radius is about 0.4 of its atom's shortest bond, so a change in that bond at the face changes the value by that alone.", "The cut breaks 15.6 Sc–Sc (3.27 Å), 7.8 Sc–Zr (3.27 Å) and 7.8 Y–Sc (3.31 Å) bonds per nm², for the two new faces together.", "The slab's two sides differ, so its energy and stress are their means, and any pair of numbers is in the order of the terminations.", "The slab is bare and stoichiometric. A learned potential (PET-OMat) chose its cut and starting positions, from which r²SCAN relaxed it, with its middle held. A reconstruction may have been missed, and no other thickness was tried.", "The remaining notes are on the crystal's structure and ground state.", "r²SCAN can give a metal moments that are too large, or that the real one lacks, and can choose the wrong order."], "values": {"mean_surface_energy_J_per_m2": 1.26, "work_function_eV": [3.69, 3.76], "mean_tensile_surface_stress_averaged_over_directions_N_per_m": 0.5, "outer_atoms_move_out_from_slab_middle_A": [{"Y": 0.14, "Sc": -0.18}, {"Sc": -0.01, "Zr": -0.21}], "moment_within_spheres_of_topmost_atoms_μB": [{"Sc": 0.13, "Zr": 0.17}, {"Sc": 0.41, "Zr": 0.94}], "their_moment_within_spheres_in_the_crystal_μB": [{"Sc": 0.34, "Zr": 0.59}, {"Sc": 0.32, "Zr": 0.59}]}, "structure": {"cell": {"a": 6.666, "c": 5.319}, "sites": [["Y", "1a", 0, 0, 0], ["Sc", "3j", 0.4988, 0.5012, 0], ["Sc", "3k", 0.8296, 0.1704, 0.5], ["Zr", "1d", "1/3", "2/3", 0.5]], "relaxed_in": "r²SCAN", "starting_structure": "a calculated one from the Alexandria database", "slab": {"atoms": 16, "thickness_A": 10.6, "surface_cell": {"a": 6.67, "b": 6.67, "gamma": 120.0}}}, "ground_state": {"method": "r²SCAN", "program": "dft", "energy_above_hull_meV_per_atom": 41, "magnetic_order": "ferromagnetic"}, "run_times": {"this_property": ["The learned potential PET-OMat, first guess at the structure, which DFT may not use (8 atoms): 10 s on 4 vCPUs (AMD EPYC).", "The learned potential PET-OMat, screening and relaxations of candidate slabs, 3 runs (at most 96 atoms): from 37 s (1 face) to 2.1 min (12 faces) on 16 vCPUs, summing to 3.4 min.", "r²SCAN relaxation in a fixed cell, 5 runs (spin-polarised, cell with vacuum): from 85 s (16 atoms, 36 k-points, 6 steps) to 10 min (24 atoms, 36 k-points, 6 steps) on 16 vCPUs, summing to 26 min.", "r²SCAN single point, 8 runs (spin-polarised): from 24 s (8 atoms, 1,053 k-points) to 14 min (24 atoms, 81 k-points, cell with vacuum) on 16 vCPUs (Intel Xeon), summing to 37 min.", "Together these used 18 vCPU-hours.", "These runs were for 5 cuts of its faces together."]}}